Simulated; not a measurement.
{"formula": "Cs2CdP2O7", "space_group": "Pnma", "property": "Bader charges", "method": {"name": "r²SCAN, with Bader's analysis of the density", "program": "our DFT code", "known_error": "In our tests on over 100 crystals, our DFT code's and VASP's mean charges of an element differed by 0.01 e in the median, and by about 0.3 e at most, in perchlorates, where our DFT code's match a calculation with all the electrons."}, "notes": ["Sites are numbered by element in the order of the structure's list, and are given only where an element's atoms differ by 0.05 e or more.", "A Bader charge is not an oxidation state: in a salt it's usually smaller, and in an alloy it also counts how the atoms share the space.", "Our own script averages the atoms' charges, and gives any maximum of the density on a bond between two like atoms of a non-metal or metalloid to those atoms.", "The remaining notes are on the crystal's structure and ground state.", "The gap in r²SCAN is typically 20 to 30% too narrow, by our tests."], "values": {"mean_charges_e": {"Cs": 0.9, "Cd": 1.42, "P": 3.85, "O": -1.56}, "charges_of_unlike_sites_e": {"O1": -1.58, "O2": -1.62, "O3": -1.54, "O4": -1.55, "O5": -1.54}, "mean_basin_volumes_Å3": {"Cs": 37.1, "Cd": 16.4, "P": 2.9, "O": 17.6}}, "structure": {"cell": {"a": 16.369, "b": 5.532, "c": 10.029}, "sites": [["Cs", "4c", 0.0777, 0.25, 0.1468], ["Cs", "4c", 0.3926, 0.25, 0.0331], ["Cd", "4c", 0.3094, 0.25, 0.3911], ["P", "4c", 0.0893, 0.25, 0.7659], ["P", "4c", 0.2679, 0.25, 0.7331], ["O", "4c", 0.024, 0.25, 0.6604], ["O", "4c", 0.1748, 0.25, 0.6775], ["O", "4c", 0.3204, 0.25, 0.6082], ["O", "8d", 0.0916, 0.021, 0.8502], ["O", "8d", 0.2196, 0.5219, 0.3157]], "relaxed_in": "r²SCAN", "starting_structure": "a calculated one from the Materials Project"}, "ground_state": {"method": "r²SCAN", "program": "our DFT code", "energy_above_hull_meV_per_atom": 0, "magnetic_order": "none"}, "notes_on_the_results": {"notes": ["The basins leave out 3% of the cell, where the density is under 0.001 electrons per bohr³."]}, "run_times": {"this_property": ["Our DFT code, r²SCAN single point with Bader charges (48 atoms, 48 k-points): 43 s on 16 vCPUs (AMD EPYC)."]}}